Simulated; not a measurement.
{"subject": "Diffusion of one Pt adatom on TiN(111), with a full layer of NH in the places of the next N", "series": ["Adatoms on TiN(111), with a full layer of NH in the places of the next N, in which the adatom changes"], "substrate": "The cell has Ti₄₈H₁₂N₄₈O₁₂ and one adatom, in 10.35 × 10.35 Å at 120°, and is 25.9 Å high. The slab was cut from the bulk crystal, with 7 atomic layers, of which 4 are Ti. The lowest 3 are held at the bulk's places. A held layer of O covers its back. Its lattice constants are r²SCAN+rVV10's. The full, ordered layer is an idealised ending. The clean slab was relaxed in each semilocal method, also from one random shake, which found nothing lower by over 0.02 eV.", "method": {"r²SCAN+rVV10": "Plane-wave PAW in the DFT code, with a cutoff of 570 eV (the middle of a smooth one), 3 × 3 k-points centred on Γ, Gaussian smearing of 0.15 eV extrapolated to zero, and a dipole correction. Spin is collinear, with a free moment. Each site and saddle is converged to 0.03 eV/Å on DFT's own forces, and each saddle's DFT curvature along its path is negative or nearly zero, unless a doubt says otherwise. Forces had an SCF tolerance of 1e-6 eV an atom, which is looser than the default. Each energy had the default, and the program's search for lower electronic states.", "rev-vdW-DF2": "Converged in the same way in the same cell, with a cutoff of 510 eV. Its points began at r²SCAN+rVV10's, and it had no search of its own for other sites or paths.", "RPBE": "Converged in the same way in the same cell, with a cutoff of 510 eV. r²SCAN+rVV10's points didn't give its barriers, so it had a search of its own, from those paths.", "search": "The learned potential PET-MAD-S v1.6.0, corrected to this case's 112 r²SCAN+rVV10 points, proposed the structures. From 6 unlike places it found 1 site and traced 2 paths between sites. Exchange with the surface's atoms isn't covered. Every energy here is DFT's, but which sites a saddle joins, and the stability of each point in other directions, rest on that corrected potential. Two uncorrected potentials also relaxed starts on and between the surface's caps. DFT tried 3 proposals of theirs, which gave no site under the lowest until then.", "left_out": "The energies have no zero-point or thermal part, and no spin–orbit coupling. The cell is neutral, and the surface has no defects but those named."}, "known_errors": ["Against 87 measured barriers on flat faces, mostly of metals, r²SCAN+rVV10's median error is 26% (0.08 eV), more often too high than too low, which misses our mark of 20%. Between cases that share an adatom or a substrate and differ by over 0.1 eV, it has the right order in 169 of 186 pairs, with a mean error of 47% of the mean difference. The measurements have errors too, and those of different laboratories sometimes differ severalfold. Only 9 of them aren't on metals (Ge(001), Si(001), TiO2(110), graphene), and there the median error is 31% (0.09 eV), or 26% in PBEsol.", "Against 26 measured adsorption energies of metal atoms, nearly all on metals, r²SCAN+rVV10's median error is 26% (0.53 eV; always guessing the measured median gives 15%), and it binds too strongly in 21. That misses our mark of 10%.", "A harder search from other starts, begun on another potential, was made for 19 random cases of this sort (4 slower ones, on the less symmetric faces above all, had not ended, and may do worse). It changed 1 of 18 barriers by over 0.03 eV (+0.12 eV), and 3 more had a value in only one of the searches. Rearranged structures are only met by chance, and it met one over 0.1 eV below the usual search's lowest in 4 of those cases. In one its lowest site was 0.1 eV (3%) lower.", "Thicker or wider slabs of this sort weren't tried with an adatom."], "meanings": "An adsorption energy is from the clean slab and the free atom, and is negative where the atom binds. A barrier for hopping is the highest saddle on the lowest route that was found from the adatom's lowest site to a copy of it, less that site's energy. A structure counts as rearranged, and not as a site, if an atom of the slab has left its place, or if the adatom lies over 2 Å below where it would touch the slab from above (by covalent radii). Hydrogen isn't counted in that height, and at a site the hydrogens may have turned, and one may have left its atom, by up to 4.2 Å.", "doubts": ["Some of these results are doubtful; see the notes after them."], "energies_eV": {"adsorption energy": {"r²SCAN+rVV10": -2.229}, "adsorption energy in the rearranged structure": {"r²SCAN+rVV10": -2.818}}, "not_found": ["RPBE has no barrier for hopping in the easiest direction, as it didn't converge on a saddle at the top of the path.", "The adsorption energy isn't given in RPBE, as its search lost a lower site."], "agreement_between_methods": ["The barrier for hopping spans 0.013 eV among these 2 methods, or 9% of their mean size.", "The adsorption energy spans 0.007 eV among these 2 methods, or 0% of their mean size.", "They agree on the sign of each energy that more than one of them gives."], "rates_per_second": {"about": "At 25, 100, 250 and 400 °C, for crossing one copy of that saddle from the site that its barrier counts from, by transition-state theory with no tunnelling or recrossing. The prefactors haven't been checked against measurements, and an error of 0.1 eV in a barrier changes a rate 49-fold at 25 °C and 5.6-fold at 400 °C.", "hopping, in the easiest direction": {"prefactor": "6.2e12, 7.8e12, 1.1e13, 1.4e13 (assumed to be kT/h, so these rates may be tenfold off or more)", "note": "The barrier is under 3 kT from 250 °C in r²SCAN+rVV10, and from 400 °C in rev-vdW-DF2. The motion is then no longer by separate hops, and the rate is only a scale.", "r²SCAN+rVV10": "3.5e10, 1.2e11, 5.7e11, 1.4e12", "fastest_over_slowest": "1.7, 1.5, 1.3, 1.3"}}, "sites_and_saddles_in_r²SCAN+rVV10": {"lowest site": {"nearest_neighbours_A": "1 H at 1.51", "height_over_the_clean_slab's_outermost_atom_A": 1.64, "most_displaced_atom_of_the_slab": "H, by 1.79 Å, with its neighbours 1 Pt at 1.51 Å", "adatom's_Bader_charge_e": -0.45, "adatom's_Hirshfeld_moment_muB": 0.0, "change_in_the_work_function_eV": 1.64, "atoms_around_the_adatom_A": "Pt 0.00 0.00 0.00; H -0.59 1.36 -0.30; H -0.92 -0.49 -1.59; H 1.11 0.67 -1.63; H 1.30 -1.95 -1.66; N -1.20 -0.64 -2.68; N 1.38 0.85 -2.67; N 1.36 -2.10 -2.67; Ti -0.38 0.91 -3.66; N -1.22 2.37 -2.74; H -1.21 -3.55 -1.66; H -3.72 0.86 -1.64"}, "saddle of the hop": {"energy_over_the_lowest_site_eV": 0.133, "nearest_neighbours_A": "2 H at 1.53", "height_over_the_clean_slab's_outermost_atom_A": 1.84, "most_displaced_atom_of_the_slab": "H, by 0.97 Å, with its neighbours 1 Pt at 1.53 Å", "adatom's_Bader_charge_e": -0.34, "adatom's_Hirshfeld_moment_muB": 0.0, "change_in_the_work_function_eV": 0.87, "adatom's_rough_share_of_the_motion_along_the_path": 0.41, "atoms_around_the_adatom_A": "Pt 0.00 0.00 0.00; H -0.41 1.01 -1.07; H -0.41 -1.00 -1.08; H 1.68 0.00 -1.85; N -0.76 -1.50 -2.92; N -0.76 1.51 -2.92; N 1.85 0.00 -2.87; H -3.26 0.00 -1.85; Ti 0.07 0.00 -3.82; H 1.82 -2.92 -1.85; H 1.82 2.93 -1.85"}, "rearranged structure": {"energy_over_the_lowest_site_eV": -0.589, "nearest_neighbours_A": "1 H at 1.57, 1 H at 2.03, 1 N at 2.21, 1 H at 2.34, 1 H at 2.39, 1 Ti at 2.57", "height_over_the_clean_slab's_outermost_atom_A": 0.83, "most_displaced_atom_of_the_slab": "H, by 6.07 Å, with its neighbours 1 Pt at 1.57 Å", "adatom's_Bader_charge_e": -0.3, "adatom's_Hirshfeld_moment_muB": 0.0, "change_in_the_work_function_eV": 1.8, "atoms_around_the_adatom_A": "Pt 0.00 0.00 0.00; H 0.56 -0.93 1.13; H -1.05 1.50 -0.88; N -0.70 1.10 -1.78; H 2.13 -0.49 -0.83; H -0.74 -2.12 -0.82; Ti 0.21 -0.49 -2.51; N 2.08 -0.53 -1.86; N -0.69 -2.12 -1.85; H 1.88 2.34 -0.87; H -3.12 -0.50 -0.86; N 1.96 2.46 -1.87; N -3.22 -0.54 -1.87; Ti 0.25 2.49 -2.97; Ti -2.41 1.01 -2.91; H 1.90 -3.47 -0.85; H -0.60 3.94 -0.84"}}, "in_the_other_searches": {"RPBE": {"lowest site": {"nearest_neighbours_A": "1 H at 1.82, 1 H at 1.88, 1 H at 1.89", "size_of_the_adatom's_moment_muB": 0.0}}}, "clean_surface": {"work_function_eV": {"r²SCAN+rVV10": 2.51, "RPBE": 2.53}, "top_layer's_d_band_centre_from_the_Fermi_level_eV": {"r²SCAN+rVV10": {"Ti": 1.07}}}, "free_atom": {"moment_muB": {"r²SCAN+rVV10": 2.0, "RPBE": 2.0}, "has_fractional_occupations_in": ["rev-vdW-DF2"]}, "notes_on_the_results": {"doubts": ["r²SCAN+rVV10 converged on a lower minimum than the one given, which the search's last paths don't include, so it may have missed a lower site.", "RPBE converged on a lower minimum than the one given, which the search's last paths don't include, so it may have missed a lower site.", "The search met a structure in which the atom has gone beneath the surface, or displaced or reacted with its atoms, and which is 0.59 eV lower in r²SCAN+rVV10 and 0.76 eV lower in RPBE. So any barriers are those of a metastable adatom, and the barrier to that structure, which wasn't calculated, may be lower.", "At the lowest site one N–H bond has gone from 1.01 to 2.72 Å, with that H 1.51 Å from the adatom. So the adsorption energy includes a partial or whole reaction with the surface, and a hop may break and remake such bonds. Routes on which the atom carries that H away weren't counted, and may be far easier."]}, "run_times": ["r²SCAN+rVV10 relaxation of a clean slab (120 atoms): 717 s on 16 vCPUs (AMD EPYC).", "search for sites and paths on the learned potential PET-MAD-S v1.6.0 (121 atoms): 140 s on 8 vCPUs (Intel Xeon).", "r²SCAN+rVV10 single points that steer the search in the DFT code, 23 runs (121 atoms): 121 to 4,237 s each on 16 vCPUs (AMD EPYC, AMD EPYC 9755, Intel Xeon, Intel Xeon 6975P-C).", "search for sites and paths on the learned potential PET-MAD-S v1.6.0, corrected to the DFT points so far, 10 runs (121 atoms): 249 to 10,859 s each on 8 vCPUs (AMD EPYC, Intel Xeon).", "search for sites and paths on the learned potential PET-MAD-S v1.6.0, corrected to the DFT points so far (121 atoms): 742 s on 16 vCPUs (AMD EPYC).", "r²SCAN+rVV10 points that settle a minimum, and its search for lower states, in the DFT code, 7 runs (121 atoms): 956 to 3,468 s each on 16 vCPUs (AMD EPYC, Intel Xeon).", "r²SCAN+rVV10 points that settle a saddle, and its search for lower states, in the DFT code, 7 runs (121 atoms): 872 to 4,187 s each on 16 vCPUs (AMD EPYC, Intel Xeon).", "search for sites between the caps, on the learned potential PET-MAD-S v1.6.0 (121 atoms): 86 s on 16 vCPUs (AMD EPYC).", "search for sites between the caps, on the learned potential PET-OMAD-S v1.0.0 (121 atoms): 53 s on 16 vCPUs (Intel Xeon).", "r²SCAN+rVV10 single point of a clean slab, with the search for lower states, in the DFT code (120 atoms): 526 s on 16 vCPUs (AMD EPYC).", "r²SCAN+rVV10 states of a free atom in the DFT code (1 atoms): 323 s on 8 vCPUs (AMD EPYC).", "rev-vdW-DF2 relaxation of a clean slab, 2 runs (120 atoms): 29 to 290 s each on 16 vCPUs (AMD EPYC).", "rev-vdW-DF2 single point of a clean slab, with the search for lower states, in the DFT code (120 atoms): 359 s on 16 vCPUs (AMD EPYC).", "rev-vdW-DF2 states of a free atom in the DFT code (1 atoms): 52 s on 8 vCPUs (AMD EPYC).", "rev-vdW-DF2 points that settle a minimum, and its search for lower states, in the DFT code (121 atoms): 569 s on 16 vCPUs (Intel Xeon).", "rev-vdW-DF2 points that settle a saddle, and its search for lower states, in the DFT code, 2 runs (121 atoms): 745 to 1,082 s each on 16 vCPUs (Intel Xeon).", "RPBE relaxation of a clean slab, 2 runs (120 atoms): 26 to 281 s each on 16 vCPUs (AMD EPYC).", "RPBE single point of a clean slab, with the search for lower states, in the DFT code (120 atoms): 257 s on 16 vCPUs (AMD EPYC).", "RPBE states of a free atom in the DFT code (1 atoms): 31 s on 8 vCPUs (AMD EPYC).", "RPBE points that settle a minimum, and its search for lower states, in the DFT code, 5 runs (121 atoms): 347 to 1,313 s each on 16 vCPUs (AMD EPYC, Intel Xeon).", "RPBE points that settle a saddle, and its search for lower states, in the DFT code, 4 runs (121 atoms): 186 to 2,064 s each on 16 vCPUs (AMD EPYC, Intel Xeon).", "RPBE single points that steer the search in the DFT code, 5 runs (121 atoms): 84 to 589 s each on 16 vCPUs (AMD EPYC, Intel Xeon)."]}